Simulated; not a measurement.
{"formula": "Cs2LiPuF6", "space_group": "Fm-3m", "property": "effective masses", "method": {"name": "r²SCAN without spin–orbit coupling or phonons, as the bare bands' conductivity masses, averaged over each edge's carriers at 300 K", "program": "The DFT code and BoltzTraP2 26.3.1"}, "notes": ["The distance to the next band is the least at one k-point, among the states within 0.1 eV of the edge.", "The masses are averaged over magnetic domains.", "A density-of-states mass is that of one band with both spins which would hold as many carriers.", "The moments are held in their order, which a real crystal may have lost at 300 K. Another order, even of nearly the same energy, can halve or double a heavy mass.", "Values are capped at 50 mₑ. A heavier mass is only rough, and the interpolation's noise can make it far too light.", "In reality an actinide's 5f bands are much changed by spin–orbit coupling and by correlation, which are left out, so the figures for any edge that is made of them are only a rough guide.", "The remaining notes are on the crystal's structure and ground state.", "A partly filled 5f shell has several states in r²SCAN, and a calculation can end in one that is up to 0.1 eV per atom above the lowest, with another gap and another ranking of the magnetic orders.", "r²SCAN puts the filled 5f levels of plutonium too high and the empty ones too low, so the real gap may be much wider than r²SCAN's, as it was by 1.5 to 2 eV in our tests of three dioxides.", "With spin–orbit coupling a gap in r²SCAN is usually too narrow, so it needn't be nearer the real one than the gap without.", "r²SCAN can choose the wrong magnetic order, or give one to a crystal that really has none."], "caution": "Some of these results are doubtful; see the notes after them.", "structure": {"cell": {"a": 8.92}, "sites": [["Cs", "8c", 0.25, 0.25, 0.25], ["Li", "4a", 0, 0, 0], ["Pu", "4b", 0.5, 0.5, 0.5], ["F", "24e", 0.2429, 0, 0]], "relaxed_in": "r²SCAN", "starting_structure": "a calculated one from the Alexandria database"}, "values": {"electron_mass_mₑ": "over 50", "electron_density_of_states_mass_mₑ": 28, "effective_density_of_conduction_states_at_300_K_per_cm3": 3.7e+21, "conduction_bottom_at": "X", "distance_to_the_next_conduction_band_of_its_spin_eV": 0.0, "distance_to_the_conduction_bottom_of_the_other_spin_eV": 1.68, "hole_mass_mₑ": "over 50", "hole_density_of_states_mass_mₑ": 33, "effective_density_of_valence_states_at_300_K_per_cm3": 4.8e+21, "valence_top_at": "W", "distance_to_the_next_valence_band_of_its_spin_eV": 0.19, "distance_to_the_valence_top_of_the_other_spin_eV": "over 3"}, "ground_state": {"method": "r²SCAN", "program": "dft", "energy_above_hull_meV_per_atom": 54, "magnetic_order": "ferromagnetic", "kind_of_order_is_decided_in_this_method": false}, "notes_on_the_results": {"notes": ["Electrons, whose edge lies at X: 130 mₑ in all directions. Their density-of-states mass, that of one band with both spins which would hold as many carriers as all their valleys do, is 27.7 mₑ. At the edge's own wavevector, the next band of its spin lies 0.05 eV higher. Among the states within 0.1 eV of the edge, that vertical distance falls to zero. The other spin's edge lies about 1.68 eV higher.", "The valence band comes within 0.02 eV of its top at X too.", "Holes, whose edge lies at W: 2100 mₑ in all directions. Their band comes within 0.02 eV of that edge at X, where the gap counts as direct. Their density-of-states mass, that of one band with both spins which would hold as many carriers as all their valleys do, is 33.2 mₑ. At the edge's own wavevector, the next band of its spin lies 0.22 eV lower. Among the states within 0.1 eV of the edge, that vertical distance falls to about 0.19 eV. The other spin's edge lies about 4.68 eV lower.", "The gap of these bands, 1.42 eV, is well under HSE06's, 4.07, so their edges may be other states than the real ones, or have other shapes.", "The remaining notes are on the crystal's structure and ground state.", "The ground state's moments on plutonium are the spins alone, without the orbital moments that spin–orbit coupling brings. The real moments on plutonium, and their order, may be quite different, or they may vanish.", "The magnetic order is undecided, since the lowest states are too close to rank with confidence.", "A distortion to a lower symmetry strains the crystal by up to 0.4% and shifts atoms by up to 0.04 Å, which is averaged out in the structure that is given."], "on_the_method": {"known_error": "We have no test on magnets or on bands as narrow as its electrons' and holes', whose masses depend strongly on the functional, and whose real carriers often hop as small polarons."}}, "run_times": {"this_property": ["r²SCAN single point with band energies, 3 runs (10 atoms, 6×6×6 k-mesh, spin-polarised): from 12 s (bands at 40 k-points) to 41 s (bands at 320 k-points) on 16 vCPUs (Intel Xeon), summing to 88 s.", "r²SCAN single point with band energies (10 atoms, 6×6×6 k-mesh, bands at 36 k-points, spin-polarised): 30 s on 4 vCPUs (Intel Xeon).", "BoltzTraP2, band interpolation and Boltzmann transport (10 atoms, 6 bands, 40 irreducible k-points): 6 s on 4 vCPUs (AMD EPYC).", "Together these used 26 vCPU-minutes."]}}